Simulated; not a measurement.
{"formula": "TiCrPd14", "space_group": "P4/mmm", "property": "Bader charges", "method": {"name": "r²SCAN, with Bader's analysis of the density", "program": "our DFT code", "known_error": "In our tests on over 100 crystals, our DFT code's and VASP's mean charges of an element differed by 0.01 e in the median, and by about 0.3 e at most, in perchlorates, where our DFT code's match a calculation with all the electrons."}, "notes": ["Sites are numbered by element in the order of the structure's list, and are given only where an element's atoms differ by 0.05 e or more.", "A Bader charge is not an oxidation state: in a salt it's usually smaller, and in an alloy it also counts how the atoms share the space.", "Our own script averages the atoms' charges, and gives any maximum of the density on a bond between two like atoms of a non-metal or metalloid to those atoms.", "Electrons between the atoms, as in an electride, count as an atom's unless the density has a maximum there.", "The remaining notes are on the crystal's structure and ground state.", "r²SCAN puts the magnetic metals Cr, Fe and Co too low in energy beside many of their compounds, so one that has been made can seem unstable, most of all where that element is among its competing phases.", "r²SCAN can give a metal moments that are too large, or that the real one lacks, and can choose the wrong order."], "values": {"mean_charges_e": {"Ti": 1.62, "Cr": 1.05, "Pd": -0.19}, "charges_of_unlike_sites_e": {"Pd1": -0.03, "Pd2": -0.05, "Pd3": -0.05, "Pd4": -0.34, "Pd5": -0.23}, "mean_basin_volumes_Å3": {"Ti": 9.3, "Cr": 10.4, "Pd": 15.5}}, "structure": {"cell": {"a": 5.518, "c": 7.796}, "sites": [["Ti", "1a", 0, 0, 0], ["Cr", "1c", 0.5, 0.5, 0], ["Pd", "1b", 0, 0, 0.5], ["Pd", "1d", 0.5, 0.5, 0.5], ["Pd", "2e", 0, 0.5, 0.5], ["Pd", "2f", 0, 0.5, 0], ["Pd", "8r", 0.2487, 0.2487, 0.2432]], "relaxed_in": "r²SCAN", "starting_structure": "a calculated one from the Alexandria database"}, "ground_state": {"method": "r²SCAN", "program": "our DFT code", "energy_above_hull_meV_per_atom": 17, "magnetic_order": "antiferromagnetic"}, "run_times": {"this_property": ["Our DFT code, r²SCAN single point with Bader charges (32 atoms, 324 k-points, spin-polarised): 4.1 min on 16 vCPUs (Intel Xeon)."]}}